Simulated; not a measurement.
{"formula": "Mg2TeS", "space_group": "I-42d", "property": "phonon spectrum", "method": {"name": "harmonic phonons by finite displacements in r²SCAN+rVV10", "program": "The DFT code for the forces and phonopy 4.13 for the interpolation, with our own scripts for the force constants and sums", "known_error": "In our tests of r²SCAN on insulators without moments, the highest optical frequency at Γ, without any longitudinal shift, was typically 1.3% from the measured one (91 crystals) and the entropy at 298 K 1.2% (62), with nine in ten within about 6 and 4%, but one soft polar mode was 30% too low."}, "notes": ["The force constants are from frozen waves at 4 distinct wavevectors, on a superlattice that is at least 12 Å across.", "The LO–TO splitting is from Born charges and ε∞ found by perturbation theory with r²SCAN.", "The optical frequencies at Γ are without the shift of the longitudinal modes.", "The sums over the modes are given whether or not the crystal survives to each temperature, and leave out anharmonicity and thermal expansion.", "An instability between the calculated wavevectors could be missed, as could a weak one to a uniform strain.", "The Debye temperature is that of a Debye spectrum with the same mean frequency, and can lie far from the usual one, which rests on the sound waves.", "The dispersion's lines are in the reciprocal axes of the conventional cell, and run from Γ up to the wave that doubles the primitive cell. A point with * is interpolated, which is least sure for the lowest branches, and can make a real mode imaginary. At ζ = 0 the longitudinal modes have their shift for that direction.", "Wavevectors q are in the reciprocal axes of the conventional cell.", "The values leave out spin–orbit coupling.", "The remaining notes are on the crystal's structure and ground state.", "The gap in r²SCAN+rVV10 is typically 20 to 30% too narrow, by our tests.", "With spin–orbit coupling a gap in r²SCAN+rVV10 is usually too narrow, so it needn't be nearer the real one than the gap without."], "caution": "The crystal's structure or ground state is in some doubt; see the notes after the results.", "values": {"has_imaginary_modes": false, "highest_frequency_cm-1": 386, "optical_frequencies_at_gamma_cm-1": [70, 70, 92, 117, 123, 123, 190, 190, 217, 235, 235, 249, 277, 278, 295, 295, 301, 327, 330, 330, 336], "highest_longitudinal_frequency_at_gamma_cm-1": 386, "frequencies_at_zone_boundary_cm-1": {"q = (1/2, 1/2, 0)": [46, 46, 53, 53, 68, 68, 112, 112, 163, 163, 205, 205, 241, 241, 260, 260, 286, 286, 310, 310, 331, 331, 340, 340], "q = (1/2, 0, 1/2)": [49, 61, 68, 77, 78, 84, 116, 125, 139, 166, 185, 200, 239, 246, 249, 255, 288, 292, 307, 310, 329, 334, 340, 360], "q = (0, 0, 1)": [53, 53, 62, 62, 71, 71, 108, 108, 149, 149, 198, 198, 233, 233, 263, 263, 296, 296, 312, 312, 326, 326, 366, 366]}, "dispersion_cm-1": {"(ζ, 0, 0)": {"ζ = 0": [0, 0, 0, 70, 70, 92, 117, 123, 123, 190, 192, 217, 235, 241, 249, 277, 278, 295, 301, 309, 327, 330, 336, 379], "ζ = 1/4*": [34, 36, 54, 73, 74, 89, 110, 120, 127, 188, 188, 211, 235, 242, 246, 272, 283, 293, 301, 314, 323, 331, 335, 374], "ζ = 1/2*": [51, 58, 58, 74, 86, 89, 111, 124, 135, 177, 181, 196, 238, 246, 249, 258, 288, 290, 300, 325, 328, 329, 342, 358], "ζ = 3/4*": [53, 58, 64, 70, 74, 80, 109, 114, 154, 158, 185, 194, 234, 239, 258, 261, 290, 298, 302, 326, 327, 331, 354, 357], "ζ = 1": [53, 53, 62, 62, 71, 71, 108, 108, 149, 149, 198, 198, 233, 233, 263, 263, 296, 296, 312, 312, 326, 326, 366, 366]}, "(ζ, ζ, 0)": {"ζ = 0": [0, 0, 0, 70, 70, 92, 117, 123, 123, 190, 192, 217, 235, 241, 249, 277, 278, 295, 301, 309, 327, 330, 336, 379], "ζ = 1/8*": [17, 29, 43, 69, 75, 90, 111, 122, 125, 187, 193, 214, 237, 239, 248, 275, 281, 294, 302, 310, 324, 331, 335, 376], "ζ = 1/4*": [33, 53, 61, 72, 73, 85, 107, 122, 124, 181, 198, 207, 237, 242, 249, 271, 285, 289, 303, 313, 324, 334, 334, 364], "ζ = 3/8*": [44, 50, 63, 64, 68, 72, 105, 119, 142, 175, 203, 204, 238, 244, 254, 266, 285, 286, 305, 315, 328, 333, 337, 349], "ζ = 1/2": [46, 46, 53, 53, 68, 68, 112, 112, 163, 163, 205, 205, 241, 241, 260, 260, 286, 286, 310, 310, 331, 331, 340, 340]}, "(0, 0, ζ)": {"ζ = 0": [0, 0, 0, 70, 70, 92, 118, 123, 123, 190, 190, 217, 235, 235, 267, 277, 278, 295, 295, 301, 327, 330, 330, 386], "ζ = 1/4*": [18, 18, 30, 70, 70, 90, 115, 120, 120, 191, 191, 212, 235, 235, 262, 276, 287, 295, 295, 300, 329, 329, 333, 385], "ζ = 1/2*": [34, 34, 56, 67, 67, 84, 113, 115, 115, 194, 194, 198, 234, 234, 259, 273, 295, 295, 300, 303, 328, 328, 345, 381], "ζ = 3/4*": [47, 47, 64, 64, 67, 77, 110, 110, 125, 175, 197, 197, 234, 234, 259, 267, 295, 295, 309, 309, 326, 326, 356, 375], "ζ = 1": [53, 53, 62, 62, 71, 71, 108, 108, 149, 149, 198, 198, 233, 233, 263, 263, 296, 296, 312, 312, 326, 326, 366, 366]}}, "density_of_states": {"bin_width_cm-1": 20, "percent_of_modes": [0, 1, 8, 12, 3, 7, 3, 2, 3, 7, 3, 5, 8, 3, 8, 7, 11, 4, 2, 0]}, "mean_frequency_cm-1": 203, "mean_frequency_by_element_cm-1": {"Mg": 242, "Te": 97, "S": 230}, "debye_temperature_of_the_mean_frequency_K": 389, "widest_gap_cm-1": 16, "branch_groups": [{"branches": 6, "range_cm-1": [0, 92], "kinetic_energy_percent": {"Te": 75, "Mg": 19}}, {"branches": 6, "range_cm-1": [100, 217], "kinetic_energy_percent": {"S": 44, "Mg": 40, "Te": 16}}, {"branches": 12, "range_cm-1": [233, 386], "kinetic_energy_percent": {"Mg": 71, "S": 25}}], "zero_point_energy_meV_per_atom": 37.7, "vibrational_free_energy_meV_per_atom": {"50 K": 37, "100 K": 33, "200 K": 15, "298 K": -12, "600 K": -139, "1000 K": -366}, "vibrational_entropy_J_per_K_mol_atoms": {"50 K": 4.1, "100 K": 10.9, "200 K": 22.7, "298 K": 31.4, "600 K": 47.9, "1000 K": 60.5}, "isochoric_heat_capacity_J_per_K_mol_atoms": {"50 K": 6.6, "100 K": 13.4, "200 K": 20.4, "298 K": 22.7, "600 K": 24.3, "1000 K": 24.7}, "isochoric_specific_heat_at_298_K_J_per_g_K": 0.435, "mean_on_site_force_constant_N_per_m": {"Mg": 95, "Te": 102, "S": 118}, "rms_displacement_along_one_axis_at_298_K_Å": {"Mg": 0.125, "Te": 0.119, "S": 0.112}, "rms_displacement_along_one_axis_at_0_K_Å": {"Mg": 0.062, "Te": 0.043, "S": 0.055}, "rms_displacement_by_axis_at_298_K_Å": {"Mg": {"c": 0.125, "perpendicular to c": 0.125}, "Te": {"c": 0.121, "perpendicular to c": 0.118}, "S": {"c": 0.11, "perpendicular to c": 0.114}}}, "structure": {"cell": {"a": 6.052, "c": 11.97}, "sites": [["Mg", "8d", 0.2935, 0.25, 0.125], ["Te", "4a", 0, 0, 0], ["S", "4b", 0, 0, 0.5]], "relaxed_in": "r²SCAN+rVV10", "starting_structure": "a calculated one from the Alexandria database"}, "ground_state": {"method": "r²SCAN+rVV10", "program": "dft", "energy_above_hull_meV_per_atom": 55, "magnetic_order": "none"}, "notes_on_the_results": {"notes": ["The zone's boundary is listed only where a wave doubles the cell. The softest mode there has 79% of its kinetic energy on Te and 17% on Mg. Te moves furthest.", "The remaining notes are on the crystal's structure and ground state.", "Learned potentials relaxed some other structures of this formula and put them higher, and DFT didn't calculate them, so one may still be lower."]}, "run_times": {"this_property": ["r²SCAN+rVV10 single point (8 atoms, 128 k-points): 14 s on 4 vCPUs (AMD EPYC).", "r²SCAN+rVV10 single point, 30 runs: from 8 s (8 atoms, 128 k-points) to 24 s (16 atoms, 64 k-points) on 16 vCPUs, summing to 6.8 min.", "r²SCAN DFPT permittivity and Born charges with their ground state (8 atoms, 75 k-points, further k-points of its own for the field's response): 27 s on 4 vCPUs (Intel Xeon 6975P-C).", "phonopy, phonon spectrum and thermal properties from given force constants (8 atoms): 3 s on 4 vCPUs (AMD EPYC).", "phonopy, phonon density of states from given force constants (8 atoms): 3 s on 4 vCPUs (AMD EPYC).", "phonopy, phonon dispersion from given force constants (8 atoms): 2 s on 4 vCPUs (AMD EPYC).", "Together these used 1.9 vCPU-hours."]}}